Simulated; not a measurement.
{"material": "amorphous SiO₂/largely crystalline HfO₂ with an oxide layer of Ta, at 10.9×10¹⁴ cations/cm²", "family": "thinner and thicker dipole layers between amorphous silica and largely crystalline hafnia", "design": {"dopant": "Ta", "codopant": null, "share": 50, "cations": 12}, "added_cations_1e14_per_cm2": {"Ta": 10.88}, "method": "Learned potentials made this structure. NEP89 quenched the two films, and PET-MAD relaxed them, and then, with every mass set to 25 u, melted the middle of the stack at 5000 K, held it at 3200 K for 4.5 ps, cooled it to 1400 K in 9 ps and then to 100 K, and relaxed it. r²SCAN at 500 eV (PAW, Γ point, dipole correction) then relaxed it for up to 12 steps, towards 0.12 eV/Å. Atoms tagged 0 stayed where the potentials put them, and those tagged 2 moved as one body. The undoped stacks' and crystalline oxides' values were calculated beforehand in the DFT code, with the same PAW files. A threshold shift is the vacuum step of a blank, which is the same stack with a layer of HfO₂, less this stack's. The blank's layer has as many cations as this one. What HSE06 adds to the blank is taken from a blank with eight. No cell was tested for whether bonds still join the silica to the hafnia.", "check_against_measurements": "At this dose the method failed its check. With La, Al and Y, mean shifts from the blank were 0.37 V off, where predicting no shift gives 0.29, though the three came out in the measured order. From the stack with no layer, which wasn't the check's zero, they were 0.20 V off. The measured values were interpolated or scaled from other doses, and the other elements and quantities are unchecked at this one. Measured with Ta alone, in other stacks: about +0.1 V from a cap of unknown dose (Sato et al., VLSI Symposium 2008).", "limits": "There is no silicon channel, gate metal or fixed charge, and the layer was put at the interface by hand. The potentials have no explicit long-range electrostatics. PET-MAD's energies favour large dipoles more than r²SCAN's do, so it probably exaggerates differences between layers. The slab's free faces can set its gap. The melt's height is fixed by an assumed volume for each oxide, which the added thickness mostly repeats.", "note": "This is one small glass. Its step scatters from glass to glass by 0.6 to 1.2 V, depending on the layer, so only the mean of many is a prediction. A state's shares are as the DFT code divides it among the atoms, and another division would give other shares.", "zero_of_the_shifts": "The blank only adds HfO₂ to HfO₂, which should shift nothing, yet its vacuum step lies 0.41 ± 0.05 V from that of the stack with no layer, for an unknown cause. So the zero of these shifts is unsure by about that much, and those from the blank were mostly more negative than the measured ones. This layer's mean shift is negative from the blank and positive from the stack with no layer, so the calculation doesn't show which way it moves a threshold.", "threshold_shift_of_all_cells_V": {"mean": -0.365, "standard_error": 0.061, "cells": 128, "mean_from_the_stack_with_no_layer": 0.045}, "r2SCAN": {"vacuum_step_hafnia_less_silica_eV": -1.605, "slab_gap_eV": 3.664, "highest_filled_state_shares": {"O": 0.94, "Si": 0.0, "Hf": 0.05, "Ta": 0.0}, "lowest_empty_state_shares": {"O": 0.34, "Si": 0.0, "Hf": 0.03, "Ta": 0.63}, "threshold_shift_V": -0.342, "largest_force_left_eV_per_angstrom": 0.936, "dopants": {"Ta": {"effective_coordination_number": 4.93, "oxygen_bond_angstrom": 1.946, "share_of_its_oxygens_on_Si": 0.24, "share_of_its_oxygens_on_Hf": 0.36}}, "Si_O_Si_bridges": 43, "oxygens_on_one_Si": 10, "O_O_bonds": 0}, "structure_from_the_learned_potentials": {"cell_angstrom": [10.5, 10.5, 31.0], "elements": "O O O O O Si O Si O O O O Si O Si O Si O Si O O O O Si O Si Si Si O Si O O O Si O Si Si O Si Si O O Si O O Si O Si O O O O O O O Si Si O O O O Si O O O O O O Si O O Si O O O O Hf O Hf Hf Hf Hf O O O O O O O Hf O O O O O O Hf O Hf Hf O O O O O O Hf O O O O Hf O Hf O O O Hf O Hf O O O O Hf O O O O O Hf Hf Hf O O Hf Hf O O Hf O Hf Hf Hf O O O Ta Ta O O Ta Ta O O O O Ta O O O O Ta Ta O O O O Ta O O O O O Ta O O O O O Ta O Ta Ta O O", "tags": "111010001010100110011111111010010001111111010010001100111010000001000010112111222221212221211121221211112122112121212222221122122212111112112112111111111111111111111111111111111111111111", "positions_angstrom": [[4.611, 1.367, 10.47], [2.363, 7.963, 10.013], [6.625, 7.941, 11.806], [7.817, 4.798, 7.962], [0.413, 3.85, 12.111], [1.522, 1.25, 6.211], [5.402, 3.393, 7.705], [4.64, 0.647, 6.342], [7.467, 9.777, 14.031], [2.52, 8.545, 5.391], [4.22, 4.632, 9.764], [1.077, 5.396, 6.692], [4.548, 0.192, 9.365], [9.558, 6.74, 7.923], [8.636, 4.002, 6.806], [9.472, 1.07, 9.421], [2.564, 0.272, 13.266], [3.071, 0.876, 6.097], [10.462, 2.067, 8.565], [2.284, 10.019, 14.675], [2.231, 9.72, 12.08], [7.76, 6.579, 10.037], [8.866, 6.793, 12.685], [0.431, 4.275, 10.503], [1.636, 1.618, 13.185], [1.421, 8.686, 11.13], [6.619, 9.326, 10.961], [1.106, 8.886, 6.109], [6.908, 5.24, 12.26], [4.436, 5.568, 5.71], [0.708, 10.421, 5.648], [0.706, 2.904, 9.716], [4.964, 9.688, 5.709], [10.241, 6.297, 6.504], [1.336, 2.779, 5.606], [8.96, 10.381, 13.727], [3.154, 4.806, 10.963], [8.063, 9.544, 10.257], [5.215, 1.268, 11.969], [9.394, 10.409, 10.575], [1.731, 5.22, 10.3], [9.626, 4.972, 9.902], [2.011, 4.146, 6.238], [0.23, 9.515, 10.412], [1.316, 8.785, 7.735], [4.153, 4.334, 8.19], [4.13, 0.753, 13.094], [5.995, 3.208, 6.181], [0.04, 7.7, 5.726], [4.352, 5.691, 7.331], [0.754, 7.468, 11.948], [9.948, 9.045, 14.032], [7.597, 3.036, 6.075], [9.241, 5.176, 5.836], [3.008, 10.253, 9.203], [1.753, 3.172, 12.778], [7.545, 6.598, 11.678], [9.753, 3.099, 7.547], [3.531, 5.797, 12.175], [5.626, 4.54, 5.316], [3.855, 8.33, 7.63], [4.02, 8.399, 6.0], [4.667, 7.1, 5.264], [5.421, 1.825, 5.577], [1.115, 1.322, 7.756], [5.446, 9.413, 9.843], [2.792, 3.655, 7.591], [5.012, 0.698, 7.927], [2.661, 8.774, 8.652], [3.067, 4.83, 5.196], [2.947, 3.337, 11.679], [8.626, 5.834, 8.892], [3.004, 9.042, 19.834], [6.731, 3.298, 17.16], [2.154, 2.178, 25.802], [0.077, 3.055, 19.631], [3.722, 9.788, 21.668], [2.18, 8.484, 22.096], [7.404, 8.576, 25.376], [2.152, 5.989, 24.28], [0.404, 8.577, 25.378], [0.404, 3.325, 25.378], [7.404, 7.102, 23.988], [9.11, 0.245, 22.12], [0.403, 9.827, 23.793], [3.542, 8.844, 17.23], [0.404, 1.854, 23.988], [5.655, 7.43, 25.802], [0.404, 4.577, 23.795], [5.855, 7.028, 20.263], [9.152, 9.87, 25.749], [2.14, 0.527, 22.217], [2.132, 5.808, 22.156], [8.657, 8.519, 18.694], [9.153, 2.178, 25.801], [5.428, 3.321, 21.489], [3.904, 8.575, 25.379], [7.403, 1.853, 23.987], [5.791, 1.706, 20.361], [5.653, 5.989, 24.28], [7.569, 5.616, 19.709], [3.995, 0.8, 20.317], [5.92, 5.775, 21.971], [10.493, 6.068, 15.129], [2.153, 7.429, 25.804], [7.758, 7.846, 21.043], [5.653, 0.74, 24.277], [9.154, 7.428, 25.803], [5.743, 0.557, 22.128], [9.658, 6.208, 18.025], [3.902, 4.575, 23.796], [0.576, 9.893, 21.666], [7.403, 9.826, 23.792], [2.02, 7.194, 20.541], [3.902, 9.825, 23.794], [4.043, 3.716, 17.061], [2.151, 9.87, 25.752], [2.153, 0.74, 24.278], [0.404, 7.103, 23.989], [9.154, 0.741, 24.276], [5.654, 2.18, 25.802], [5.653, 4.621, 25.754], [3.914, 6.338, 20.355], [0.158, 8.229, 20.579], [7.404, 3.325, 25.378], [3.904, 1.853, 23.989], [0.494, 5.719, 20.261], [3.903, 7.102, 23.992], [7.401, 4.576, 23.795], [2.151, 4.62, 25.755], [7.46, 4.376, 21.599], [9.154, 5.99, 24.279], [7.177, 9.553, 21.8], [7.454, 0.296, 20.146], [9.068, 5.685, 21.985], [3.735, 10.427, 18.468], [3.705, 4.463, 21.551], [9.153, 4.619, 25.751], [2.151, 3.294, 21.778], [9.172, 1.666, 20.458], [5.654, 9.871, 25.751], [0.464, 4.276, 21.666], [9.295, 6.879, 20.057], [3.904, 3.325, 25.379], [2.231, 4.123, 14.047], [8.293, 0.916, 17.727], [4.631, 8.641, 14.727], [8.514, 2.162, 16.227], [3.301, 5.676, 14.132], [6.735, 9.174, 16.619], [7.496, 2.914, 20.084], [5.183, 2.301, 16.489], [10.419, 7.292, 13.634], [3.138, 6.239, 16.041], [1.459, 4.372, 17.26], [7.352, 6.103, 16.416], [7.79, 3.473, 14.636], [0.69, 6.208, 16.972], [10.477, 1.892, 16.84], [5.385, 8.512, 21.69], [0.187, 0.483, 20.067], [5.455, 1.194, 18.338], [6.343, 3.982, 13.65], [7.624, 4.98, 17.689], [5.954, 2.646, 12.34], [9.241, 1.088, 14.75], [3.281, 4.047, 19.513], [2.131, 6.542, 18.401], [7.406, 9.739, 18.337], [9.263, 3.075, 21.914], [4.476, 0.529, 16.098], [5.067, 2.959, 14.746], [9.264, 0.318, 12.172], [5.141, 5.421, 14.279], [5.934, 9.946, 15.181], [5.436, 5.796, 18.393], [9.068, 3.878, 17.04], [2.422, 1.388, 18.084], [1.082, 8.005, 16.458], [5.887, 8.862, 19.129], [3.648, 5.255, 18.146], [6.316, 0.085, 11.937], [1.062, 2.674, 18.05], [2.804, 8.425, 15.617], [6.784, 1.247, 15.672], [2.108, 7.249, 14.015]]}, "structure_after_r2SCAN": {"cell_angstrom": [10.5, 10.5, 31.0], "elements": "O O O O O Si O Si O O O O Si O Si O Si O Si O O O O Si O Si Si Si O Si O O O Si O Si Si O Si Si O O Si O O Si O Si O O O O O O O Si Si O O O O Si O O O O O O Si O O Si O O O O Hf O Hf Hf Hf Hf O O O O O O O Hf O O O O O O Hf O Hf Hf O O O O O O Hf O O O O Hf O Hf O O O Hf O Hf O O O O Hf O O O O O Hf Hf Hf O O Hf Hf O O Hf O Hf Hf Hf O O O Ta Ta O O Ta Ta O O O O Ta O O O O Ta Ta O O O O Ta O O O O O Ta O O O O O Ta O Ta Ta O O", "tags": "111010001010100110011111111010010001111111010010001100111010000001000010112111222221212221211121221211112122112121212222221122122212111112112112111111111111111111111111111111111111111111", "positions_angstrom": [[4.412, 1.48, 10.394], [2.31, 8.033, 10.041], [6.609, 8.132, 11.751], [7.817, 4.798, 7.962], [0.274, 3.802, 12.094], [1.522, 1.25, 6.211], [5.402, 3.393, 7.705], [4.64, 0.647, 6.342], [7.262, 10.136, 13.901], [2.52, 8.545, 5.391], [4.173, 4.554, 9.766], [1.077, 5.396, 6.692], [4.43, 0.261, 9.337], [9.558, 6.74, 7.923], [8.636, 4.002, 6.806], [9.417, 1.14, 9.378], [2.48, 0.39, 13.171], [3.071, 0.876, 6.097], [10.462, 2.067, 8.565], [2.107, 9.95, 14.42], [2.246, 10.022, 11.829], [7.855, 6.766, 9.964], [8.855, 7.07, 12.658], [0.391, 4.273, 10.526], [1.537, 1.697, 13.289], [1.376, 8.861, 11.096], [6.53, 9.498, 10.898], [1.106, 8.886, 6.109], [6.931, 5.451, 11.966], [4.436, 5.568, 5.71], [0.708, 10.421, 5.648], [0.705, 2.94, 9.69], [4.964, 9.688, 5.709], [10.241, 6.297, 6.504], [1.336, 2.779, 5.606], [8.799, 10.645, 13.649], [3.14, 4.694, 10.991], [7.949, 9.696, 10.158], [5.092, 1.474, 11.851], [9.307, 10.493, 10.526], [1.712, 5.227, 10.438], [9.599, 4.984, 9.914], [2.011, 4.146, 6.238], [0.116, 9.566, 10.359], [1.316, 8.785, 7.735], [4.153, 4.334, 8.19], [4.1, 0.872, 13.076], [5.995, 3.208, 6.181], [0.04, 7.7, 5.726], [4.352, 5.691, 7.331], [0.784, 7.79, 12.13], [9.729, 9.336, 14.052], [7.597, 3.036, 6.075], [9.241, 5.176, 5.836], [2.916, 10.301, 9.108], [1.622, 3.24, 12.832], [7.619, 6.864, 11.595], [9.753, 3.099, 7.547], [3.783, 5.545, 12.182], [5.626, 4.54, 5.316], [3.855, 8.33, 7.63], [4.02, 8.399, 6.0], [4.667, 7.1, 5.264], [5.421, 1.825, 5.577], [1.115, 1.322, 7.756], [5.289, 9.484, 9.863], [2.792, 3.655, 7.591], [5.012, 0.698, 7.927], [2.661, 8.774, 8.652], [3.067, 4.83, 5.196], [2.808, 3.252, 11.694], [8.626, 5.834, 8.892], [2.653, 9.646, 19.467], [6.463, 3.918, 16.721], [1.748, 2.986, 25.403], [-0.366, 3.848, 19.469], [3.314, 10.515, 21.282], [1.731, 9.253, 21.718], [6.997, 9.383, 24.976], [1.746, 6.797, 23.881], [-0.003, 9.384, 24.979], [-0.002, 4.133, 24.978], [6.998, 7.91, 23.588], [8.756, 1.038, 21.673], [-0.004, 10.635, 23.394], [3.241, 9.15, 16.98], [-0.002, 2.662, 23.588], [5.248, 8.238, 25.402], [-0.002, 5.385, 23.396], [5.471, 7.75, 19.874], [8.745, 10.677, 25.349], [1.725, 1.306, 21.771], [1.813, 6.597, 21.775], [8.247, 9.243, 18.364], [8.746, 2.986, 25.402], [5.174, 4.05, 21.419], [3.498, 9.383, 24.979], [6.996, 2.66, 23.588], [5.228, 2.584, 19.992], [5.246, 6.797, 23.88], [7.186, 6.378, 19.422], [3.632, 1.387, 19.838], [5.458, 6.568, 21.592], [10.168, 6.028, 14.924], [1.747, 8.236, 25.404], [7.332, 8.632, 20.686], [5.246, 1.548, 23.878], [8.747, 8.236, 25.404], [5.267, 1.347, 21.744], [9.22, 6.711, 17.791], [3.495, 5.383, 23.397], [0.18, 10.671, 21.249], [6.996, 10.634, 23.392], [1.638, 7.92, 20.178], [3.495, 10.633, 23.395], [3.75, 4.14, 16.83], [1.744, 10.678, 25.352], [1.746, 1.548, 23.879], [-0.003, 7.911, 23.589], [8.747, 1.548, 23.877], [5.247, 2.987, 25.403], [5.246, 5.429, 25.354], [3.497, 6.932, 19.862], [-0.195, 9.043, 20.108], [6.997, 4.132, 24.979], [3.497, 2.661, 23.589], [0.105, 6.52, 19.938], [3.497, 7.91, 23.592], [6.995, 5.384, 23.395], [1.744, 5.428, 25.355], [7.034, 5.148, 21.26], [8.747, 6.797, 23.879], [6.688, 10.334, 21.421], [6.938, 1.111, 19.819], [8.686, 6.49, 21.636], [3.552, 10.869, 18.023], [3.404, 5.214, 21.243], [8.746, 5.426, 25.352], [1.771, 4.114, 21.335], [8.661, 2.515, 20.131], [5.247, 10.678, 25.351], [0.039, 5.023, 21.256], [8.894, 7.659, 19.717], [3.497, 4.132, 24.98], [2.046, 4.259, 14.018], [7.88, 1.613, 17.413], [4.493, 8.95, 14.565], [8.252, 2.746, 15.871], [3.459, 5.596, 14.115], [6.373, 9.851, 16.372], [7.042, 3.721, 19.665], [4.897, 2.824, 16.153], [10.38, 7.569, 13.765], [3.348, 6.506, 15.955], [1.1, 4.557, 17.263], [7.095, 6.738, 16.131], [7.72, 3.96, 14.324], [0.198, 6.195, 16.749], [10.103, 2.368, 16.603], [4.953, 9.249, 21.324], [-0.172, 1.378, 19.514], [5.174, 1.816, 17.949], [6.24, 4.389, 13.343], [7.295, 5.617, 17.402], [5.765, 2.866, 12.232], [8.977, 1.474, 14.558], [3.668, 4.372, 19.331], [1.77, 6.819, 17.974], [7.0, 10.499, 18.04], [8.745, 3.868, 21.614], [4.156, 1.021, 15.821], [4.589, 3.698, 14.424], [9.159, 0.483, 12.081], [5.349, 5.876, 14.134], [5.622, 10.44, 14.816], [5.186, 6.424, 18.067], [8.825, 4.494, 16.759], [2.083, 1.72, 17.692], [0.825, 7.925, 15.828], [5.424, 9.594, 18.796], [3.438, 5.728, 17.912], [6.234, 0.331, 11.781], [0.617, 2.78, 18.032], [2.754, 8.424, 15.407], [6.421, 1.85, 15.217], [2.282, 7.108, 13.867]]}, "run_times": ["melt and quench of 2 cells with the learned potential PET-MAD, 64 runs (186 atoms): 2,757 to 5,511 s each on 4 vCPUs (AMD EPYC, Intel Xeon).", "r²SCAN relaxation, 128 runs (186 atoms): 140 to 1,916 s each on 16 vCPUs (AMD EPYC, Intel Xeon).", "HSE06 single point, 4 runs (186 atoms): 699 to 1,373 s each on 16 vCPUs (AMD EPYC, Intel Xeon)."]}